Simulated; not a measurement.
{"formula": "NaFe(SO4)2", "space_group": "C2/m", "property": "band gap", "method": {"name": "HSE06, without phonons or spin–orbit coupling", "program": "dft", "known_error": "In our tests on 44 magnetic insulators of 3d metals, HSE06 missed the measured gap, mostly an edge of absorption, by 0.7 eV on average, and was usually too wide."}, "notes": ["Whether the gap is direct is judged in the zone of the magnetic cell, which is twice as large as the crystal's primitive cell and folds its bands.", "Excitations within a partly filled d shell can absorb light far below this gap.", "The remaining notes are on the crystal's structure and ground state.", "r²SCAN+U can choose the wrong magnetic order, or give one to a crystal that really has none."], "values": {"band_gap_eV": 3.5, "gap_type": "direct", "least_direct_gap_eV": 3.5, "sizes_of_the_largest_moments_within_atomic_spheres_μB": {"Fe": 4.08}}, "structure": {"cell": {"a": 8.019, "b": 5.2, "c": 7.09, "beta": 91.52}, "sites": [["Na", "2a", 0, 0, 0], ["Fe", "2c", 0, 0, 0.5], ["S", "4i", 0.3601, 0, 0.723], ["O", "4i", 0.2406, 0, 0.5599], ["O", "4i", 0.2824, 0, 0.9036], ["O", "8j", 0.0313, 0.2672, 0.2947]], "relaxed_in": "r²SCAN+U (U = 2.5 eV on Fe)", "starting_structure": "a calculated one from the Materials Project"}, "ground_state": {"method": "r²SCAN+U", "program": "dft", "energy_above_hull_meV_per_atom": 0, "band_gap_eV": 2.41, "magnetic_order": "antiferromagnetic"}, "run_times": {"this_property": ["HSE06 single point with band energies (24 atoms, 30 k-points, bands at 6 k-points, spin-polarised): 50 s on 16 vCPUs (AMD EPYC)."]}}